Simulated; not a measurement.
{"formula": "Pd4AuTe", "space_group": "Cmmm", "property": "optical response and colour of a metal", "method": {"name": "r²SCAN", "program": "dft", "known_error": "In our tests on 21 metals, its reflectance near 633 nm missed the measured one by 4 percentage points in the median, but by 19 to 28 in copper, TiN and AuAl₂, and in an earlier test by 38 in VN."}, "notes": ["The spectrum is that of independent particles, without local fields or spin–orbit coupling. The free electrons' damping isn't calculated, but taken as 0.1 eV. The transitions between bands are smeared by 0.1 eV, and their lifetimes, which would smooth peaks and dips, are left out.", "A reflectance is a flat surface's at normal incidence, and the colour is that of its mirror reflection in daylight. They and ε are means over polarisations. The film is free-standing and has that mean ε, and the sunlight is AM1.5G. The sphere is far smaller than the wavelength, and a value for a range is a mean over photon energy.", "The lowest plasmon is taken as the first energy at which ε₁ rises through zero with an ε₂ under 2, or under 5 if that zero is sharp."], "values": {"unscreened_plasma_energy_of_free_electrons_eV": 4.95, "least_unscreened_plasma_energy_over_polarisations_eV": 4.59, "polarisation_of_plasmon_and_onset": "along c", "lowest_plasmon_eV": null, "interband_onset_eV": null, "reflectance_percent": {"450 nm": 55, "550 nm": 62, "633 nm": 62, "650 nm": 62}, "permittivity_at_633_nm": {"ε1": -7.1, "ε2": 21}, "interband_ε2": {"0.5 eV": 46, "0.75 eV": 45, "1 eV": 43, "1.25 eV": 35, "1.5 eV": 30, "2 eV": 20, "3 eV": 8.7, "5 eV": 6.7}, "plasmonic_quality_−ε1/ε2_at_633_nm": 0.34, "colour_CIELAB": {"L*": 83, "a*": -2, "b*": 5, "C*": 6}, "sunlight_absorbed_by_an_opaque_piece_percent": 36, "daylight_through_a_10_nm_film_percent": 23, "width_of_hyperbolic_range_eV": 0.0, "absorption_of_a_small_sphere_in_water_um2_per_um3": {"400 to 700 nm": 20, "700 to 1350 nm": 4.3}, "mean_interband_ε2_from_800_to_2500_nm": 40}, "structure": {"cell": {"a": 4.827, "b": 8.595, "c": 4.816}, "sites": [["Pd", "4i", 0, 0.3353, 0], ["Pd", "4j", 0, 0.163, 0.5], ["Au", "2a", 0, 0, 0], ["Te", "2c", 0.5, 0, 0.5]], "relaxed_in": "r²SCAN", "starting_structure": "a calculated one from the Alexandria database"}, "ground_state": {"method": "r²SCAN", "program": "dft", "energy_above_hull_meV_per_atom": 51, "magnetic_order": "none"}, "notes_on_the_results": {"notes": ["The free electrons' plasma energy is 4.95 eV (4.6 along a, 4.8 along b and 5.4 along c). The plasmon is given for light polarised along c, where the crystal conducts best. That polarisation's ε₁ first rises through zero at 3.88 eV, but with an ε₂ of 8.1 that is too damped to count as a plasmon. That polarisation has no plasmon up to 24 eV.", "Up to 8 eV, the mean ε₂ of the transitions between bands has a local peak of 47 at 0.6 eV. For light polarised along c, the ε₂ of the transitions between bands is already over 1 at 0.3 eV, the lowest energy that is looked at, so no onset is given.", "At 633 nm, depending on the polarisation, it reflects 62% along a, 63% along b and 60% along c, a contrast of 3 points.", "The absorption of a small sphere of it in water has no strong, clear peak between 0.5 and 5 eV, but rises to 63 μm² per μm³ by 5 eV. The sphere's plasmon needs ε₁ near −3.5 and a small ε₂.", "From 5.62 eV to 6.41 eV, ε₁ is negative for one polarisation and positive for another, and that is the widest of several such stretches. But to count as hyperbolic it has to be larger in size than ε₂ in both, and no such range is 0.05 eV wide. Within that stretch it comes nearest at 6.14 eV, where ε is −0.42 + 5.4i along a, 0.61 + 5.5i along b and −0.59 + 5.1i along c.", "The remaining notes are on the crystal's structure and ground state.", "The crystal's relaxation began in space group C2/m with 6 atoms in the primitive cell, and ended within 0.03 Å of the higher symmetry of space group Cmmm."]}, "run_times": {"this_property": ["r²SCAN single point with independent-particle optics (6 atoms, 600 k-points, 300-point k-mesh for the optics, 107 bands, k·p interpolation between the k-points): 2.3 min on 4 vCPUs (AMD EPYC)."]}}